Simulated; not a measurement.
{"formula": "PdPtF6", "space_group": "R-3", "property": "magnetic ground state among collinear orders", "method": {"name": "r²SCAN", "program": "dft", "known_error": "On insulators without a U in our tests, it told rightly whether a magnet has a net moment or is an antiferromagnet in 124 of 135, missed measured ordered moments by 0.4 μB on average, and gave an order to 9 of 22 that really have none."}, "notes": ["The moments are spins alone, and a site's is that within a sphere whose radius is about 0.4 of its atom's shortest bond.", "The values with spin–orbit coupling rest on a further run, with no atom moved and the spins started along c. All the others leave it out.", "With spin–orbit coupling a gap in r²SCAN is usually too narrow, so it needn't be nearer the real one than the gap without."], "caution": "Some of these results are doubtful; see the notes after them.", "structure": {"cell": {"a": 5.035, "c": 14.303}, "sites": [["Pd", "3a", 0, 0, 0], ["Pt", "3b", 0, 0, 0.5], ["F", "18f", 0.0102, 0.3193, 0.4206]], "relaxed_in": "r²SCAN", "starting_structure": "a measured one from the Crystallography Open Database"}, "values": {"magnetic_order": "ferromagnetic", "kind_of_order_is_decided_in_this_method": true, "net_moment_μB_per_formula_unit": 2.0, "magnetisation_T": 0.22, "site_moments_μB": {"Pd": 1.39, "Pt": 0.06, "F": 0.06}, "with_spin_orbit": {"sizes_of_spin_moments_μB": {"Pd": 1.38}, "net_spin_moment_μB_per_formula_unit": 1.98}, "without_it_on_the_same_k_points": {"sizes_of_spin_moments_μB": {"Pd": 1.39}, "net_spin_moment_μB_per_formula_unit": 2.0}, "list_of_orders": [{"order": "parallel spins", "energy_meV_per_magnetic_atom": 0}, {"order": "spins opposed in 2/3 of the Pd–Pd pairs at 5.04 Å and 2/3 at 5.58 Å", "energy_meV_per_magnetic_atom": 4.5}, {"order": "spins opposed in 1/3 of the Pd–Pd pairs at 5.04 Å and 1/6 at 5.58 Å", "energy_meV_per_magnetic_atom": 5.9}, {"order": "spins opposed in 2/3 of the Pd–Pd pairs at 5.04 Å and 1/3 at 5.58 Å", "energy_meV_per_magnetic_atom": 12.0}]}, "measured": ["Measured: saturation moment per atom 0.212 μB (LiSbF6 type, 4.2 K, magnetization vs 1/H)."], "ground_state": {"method": "r²SCAN", "program": "dft", "energy_above_hull_meV_per_atom": 0}, "notes_on_the_results": {"notes": ["By their coarse meshes of k-points, the list's energies can be several meV off.", "This is the lowest state found from six collinear starts. The list's distances and energies, per Pd, are from rougher runs with fewer k-points, on the structure relaxed from parallel spins. With the full k-points, and relaxed only where that promised a gain, the best other state lies 4.6 meV per Pd higher. The list leaves out further states, from +12.5 up.", "Without a U, the gap in r²SCAN of a compound with moments on an open d shell can be several times too narrow."]}}